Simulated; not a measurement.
{"formula": "AcGaNpO6", "space_group": "P312", "property": "magnetic ordering temperature, exchange couplings and magnons", "method": {"name": "r²SCAN+U (U = 1 eV on Np) fit to collinear orders' energies, with a classical Monte Carlo", "program": "The DFT code and UppASD 6.0.2", "known_error": "Our tests had too few crystals with such spins to give its error."}, "notes": ["These values belong to the calculated collinear order, which may well not be the real one, and another order would have others.", "The couplings are from the energies of collinear orders, with the relaxed crystal held. 16 runs were made, in cells of up to 36 atoms. The k-meshes have 18 to 48 points.", "The Curie–Weiss temperature is much rougher than an ordering temperature, and can have the wrong sign where couplings compete.", "With the same couplings, quantum spins S would have mean-field and Curie–Weiss temperatures (S + 1)/S times as large as these classical ones.", "With a U the couplings and magnons may still be too strong. Classical spins order too low, which can hide that in the temperature.", "The remaining notes are on the crystal's structure and ground state.", "The ground state's moments on neptunium are the spins alone, without the orbital moments that spin–orbit coupling brings. The real moments on neptunium, and their order, may be quite different, or they may vanish.", "With spin–orbit coupling a gap in r²SCAN+U is usually too narrow, so it needn't be nearer the real one than the gap without.", "r²SCAN+U can choose the wrong magnetic order, or give one to a crystal that really has none."], "caution": "Some of these results are doubtful; see the notes after them.", "structure": {"cell": {"a": 5.334, "c": 5.468}, "sites": [["Ga", "1a", 0, 0, 0], ["Ac", "1d", "1/3", "2/3", 0.5], ["Np", "1e", "2/3", "1/3", 0], ["O", "6l", 0.3242, 0.0299, 0.2069]], "relaxed_in": "r²SCAN+U (U = 1 eV on Np)", "starting_structure": "a calculated one from the Alexandria database"}, "values": {"curie_temperature_K": null}, "ground_state": {"method": "r²SCAN+U", "program": "dft", "energy_above_hull_meV_per_atom": 24, "magnetic_order": "ferromagnetic", "kind_of_order_is_decided_in_this_method": false}, "notes_on_the_results": {"notes": ["Because of the f moments of Np, none of the figures below is given as a value.", "They are fitted to E = −Σ J e·e over pairs of unit vectors, so a positive J favours parallel spins. There are 5 couplings, out to 9.2 Å, which take in those of longer bonds. The fit misses the energies by 0.00 meV per spin, where those energies span 0.26 meV per spin. The spins are Np 1.0 μB, by the orders' net moments. Spin–orbit coupling is left out, and the functional describes the f moments of Np badly, so what follows may be far from the truth. One of the orders lies 0.10 meV per spin below the calculated order.", "The chief couplings in meV, each with the first atom's number of such neighbours: Np–Np +0.04 (6 at 5.33 Å), −0.06 (2 at 5.47 Å), 0.00 (12 at 7.64 Å), 0.00 (6 at 9.24 Å).", "All of one atom's couplings add up to: Np +0.13 meV.", "Cooled in UppASD, the model ends in another collinear order, 0.10 meV per spin below this order. That gain is 59.7% of the cooled state's energy. In that state the Np–Np pairs at 5.47 Å that are parallel in this order have a mean cosine of −1.00, and the Np–Np pairs at 7.64 Å that are parallel in this order have a mean cosine of −1.00.", "In a classical Monte Carlo (UppASD) the cooled state orders at 0.94 K, against 1.3 K in mean field. That state isn't the collinear order that was calculated. The Curie–Weiss temperature is +0.51 K for these classical spins.", "The remaining notes are on the crystal's structure and ground state.", "The magnetic order is undecided, since the lowest states are too close to rank with confidence.", "The gap depends on the order: in r²SCAN+U and on the same k-points, another state, with opposed spins and no net moment, has a gap that is 0.07 eV wider."]}, "run_times": {"this_property": ["r²SCAN+U single point, 6 runs (18 atoms, spin-polarised): from 45 s (48 k-points) to 1.9 min (36 k-points) on 4 vCPUs (Intel Xeon), summing to 8.5 min.", "r²SCAN+U single point, 10 runs (36 atoms, spin-polarised): from 39 s to 89 s (both of those: 18 k-points) on 16 vCPUs (Intel Xeon), summing to 11 min.", "UppASD, classical Heisenberg Monte Carlo temperature scan with the model's ground state (1 spin and 13 couplings per cell, supercells of some thousands of spins): 22 s on 16 vCPUs (Intel Xeon).", "Together these used 3.6 vCPU-hours."]}}